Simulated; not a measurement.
{"formula": "In2SnO5", "space_group": "Cmcm", "property": "point defect", "of": {"defect": "Mg on In's site"}, "method": {"name": "DD-RSH-CAM supercell at one k-point, with the atoms held where r²SCAN left them after a search in PBEsol, and corrected for its size", "program": "VASP 6.6.1, with our DFT code for the band gap and the permittivities, and pydefect 0.10.1 for the correction", "known_error": "Four deep acceptors' levels were 0.4 to 1.2 eV deeper than measured."}, "notes": ["Charges from +3 to −1 were calculated, in a supercell of 80 atoms whose images lie 10.5 Å apart. There, at one mean-value k-point, away from Γ, VASP relaxed 15 defect structures with PBEsol, and then, with r²SCAN, the best at each charge that the defect held. A relaxation stops, often at its first step in the second functional, once it is predicted to gain under 4 meV more in the first or 8 meV in the second, and that gain is counted. One that runs out of steps may have up to 50 meV left. The size correction (after Kumagai and Oba) uses a static permittivity of 8.4 to 12.8 by axis.", "Only the nearest neighbours are listed, so longer bonds may be left out.", "In our tests on nine oxides of Zn, Cd or main-group metals, DD-RSH-CAM's gap was always wider than the measured one, by 0.7 eV on average. So this gap may be too wide, and levels may lie nearer one edge or both than is given.", "The remaining notes are on the crystal's structure and ground state.", "The gap of an oxide of Zn, Cd, In or tetravalent Sn in r²SCAN is often half the real one."], "caution": "Some of these results are doubtful; see the notes after them.", "values": {"host_band_gap_eV": 4.25, "stable_charges": null, "transition_levels": [{"charges": "+2/0", "above_valence_band_eV": null, "below_conduction_band_eV": null}, {"charges": "0/-1", "above_valence_band_eV": 2.23, "below_conduction_band_eV": 2.01}]}, "structure": {"cell": {"a": 4.019, "b": 10.726, "c": 10.5}, "sites": [["Sn", "4c", 0, 0.182, 0.25], ["In", "8f", 0, 0.1379, 0.5668], ["O", "4c", 0, 0.7451, 0.25], ["O", "8f", 0, 0.0503, 0.1158], ["O", "8f", 0, 0.2995, 0.0866]], "relaxed_in": "r²SCAN", "starting_structure": "a guess, made by putting other elements into a known structure and scaling its cell"}, "ground_state": {"method": "r²SCAN", "program": "our DFT code", "energy_above_hull_meV_per_atom": 58, "magnetic_order": "none"}, "notes_on_the_results": {"notes": ["VASP then ran DD-RSH-CAM on five of the defect's structures and on the perfect cell, with the atoms held. Those are the states that were stable in r²SCAN or might become so, and the hybrid hasn't tested any other charge. The valence-band top is the perfect cell's highest level, moved by r²SCAN's step from its k-point to the true top, and the gap of 4.2 eV is DD-RSH-CAM's by our DFT code. These values leave out spin–orbit coupling, which hardly changes the ground state's gap. DD-RSH-CAM's share of exact exchange falls from 100% at short range to 26% at long range, which is the inverse of the crystal's electronic permittivity, and is half way between at 0.4 Å.", "The study in r²SCAN has these doubts. The closed shell at a charge of +1 came out unstable beside a stable open one, from whose structure it wasn't started. So a lower form or spin of it may have been missed, and its energy and levels aren't settled. By this method a hole also traps itself in the perfect crystal, by 0.49 eV, so no more than the rest of its depth binds it to the defect. The hybrid ran only on its structures, so a level beside a charge of +1 isn't settled here either.", "As the Fermi level rises through the gap, the defect's charge seems to go from +2 to 0, then −1. (+2/0) isn't settled, and came out 1.76 eV above the valence-band top and 2.48 eV below the conduction-band bottom. It takes more than one electron at once (negative U), and there the charge +1 lies 0.10 eV higher. (0/−1) lies 2.23 eV above the valence-band top and 2.01 eV below the conduction-band bottom.", "Counting from the valence-band top, the study from r²SCAN's energies, in HSE06's gap of 2.9 eV, has (+2/0) unsettled at 0.38 eV; (0/−1) at 1.30 eV. That puts (0/−1) 1.62 eV below HSE06's conduction-band bottom. That study's energy at a charge of 0 isn't plain r²SCAN's, whose self-interaction tends to spread a carrier. The trapped hole's energy is taken from its orbital, as calculated in the same structure without that carrier. Not all of that study's levels are settled.", "At a charge of −1, it has 6 O at 2.01 to 2.43 Å, where In had 6 O at 2.08 to 2.37 Å. At a charge of 0, with one unpaired electron and 92% of the atoms' spin on one O, it has 6 O at 2.04 to 2.28 Å, where In had 6 O at 2.08 to 2.37 Å. At a charge of +2, with one unpaired electron and 98% of the atoms' spin on two O, it has 6 O at 1.99 to 2.16 Å, where In had 6 O at 2.08 to 2.37 Å, and lies 0.5 Å off the site, and one O atom has moved 1.4 Å off its site, and two O have formed a bond of 1.37 Å.", "At a charge of +2, DD-RSH-CAM leaves a force of 3.2 eV/Å, net of any in the perfect cell, on an atom, so that state might gain up to some tenths of an eV by relaxing. With self-interaction taken out, the study in r²SCAN traps a hole 1.30 eV from the valence-band top, at a charge of 0. Methods can differ by half an eV or more on such a carrier, even on one structure."]}, "run_times": {"this_property": ["Our DFT code, r²SCAN DFPT permittivity and Born charges with their ground state (16 atoms, 80 k-points, further k-points of its own for the field's response): 47 s on 16 vCPUs (AMD EPYC).", "Our DFT code, RPA@r²SCAN dielectric matrix at one q-point with its ground state (16 atoms, 3 k-points, 944 empty bands, 150 eV screening cutoff): 15 s on 16 vCPUs (AMD EPYC).", "Our DFT code, DD-RSH-CAM single point (16 atoms, 81 k-points): 79 s on 16 vCPUs (AMD EPYC).", "Our DFT code, DD-RSH-CAM's screened stand-in single point with band energies (16 atoms, 81 k-points, bands at 3 k-points): 2.1 min on 16 vCPUs (AMD EPYC).", "Our DFT code, r²SCAN single point (16 atoms, 48 k-points): 8 s on 4 vCPUs (AMD EPYC).", "Our DFT code, HSE06 single point with band energies (16 atoms, 81 k-points, bands at 3 k-points): 2.0 min on 16 vCPUs (AMD EPYC).", "Our DFT code, r²SCAN single point with band energies (16 atoms, 96 k-points, bands at 4 k-points): 9 s on 4 vCPUs (AMD EPYC).", "Our DFT code, r²SCAN DFPT Γ-point phonons, permittivity and Born charges with their ground state (16 atoms, 80 k-points, further k-points of its own for the field's response): 72 s on 16 vCPUs (AMD EPYC).", "pydefect, finite-size charge corrections, 27 runs: 2 to 3 s each on 4 vCPUs (AMD EPYC), summing to 67 s.", "Its runs, timed or not, include those on the perfect crystal, and the semilocal search for the defect's structures."]}}